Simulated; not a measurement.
{"formula": "GaP", "space_group": "P4_2/mnm", "property": "large polarons", "method": {"name": "r²SCAN, by Fröhlich's model and Feynman's solution of it, from the band masses, the Born charges and the vibrations at Γ", "program": "dft", "known_error": "In our tests on six simple semiconductors and halides, the electrons' coupling lay within 20% of the value that follows from measurements in five (listed by Devreese, arXiv:cond-mat/0004497) and was half of it in CuCl (whose measured phonon we took from memory), and holes, edges of d or f bands and compounds of Pb, Bi or Po weren't tested."}, "notes": ["Masses are in electron masses, at the polar phonons' energy from each band edge, and α is the Fröhlich coupling. The model leaves out short-range forces, which can trap a carrier whatever its α.", "The remaining notes are on the crystal's structure and ground state.", "The gap in r²SCAN is typically 20 to 30% too narrow, by our tests."], "caution": "Some of these results are doubtful; see the notes after them.", "values": {"electron_frohlich_coupling": 0.177, "electron_polaron_binding_meV": 8.5, "electron_polaron_mass_m_e": 0.28, "hole_frohlich_coupling": 0.263, "hole_polaron_binding_meV": 13, "hole_polaron_mass_m_e": 0.68, "mean_longitudinal_polar_phonon_meV": 48}, "structure": {"cell": {"a": 6.655, "c": 3.859}, "sites": [["Ga", "4f", 0.1758, 0.1758, 0], ["P", "4g", 0.1832, 0.8168, 0]], "relaxed_in": "r²SCAN", "starting_structure": "a calculated one from the Alexandria database"}, "ground_state": {"method": "r²SCAN", "program": "dft", "energy_above_hull_meV_per_atom": 91, "magnetic_order": "none"}, "notes_on_the_results": {"notes": ["ε∞ is 8.87 and ε₀ is 10.8, and 1/ε∞ − 1/ε₀, as a mean over directions, is 0.0201. The longitudinal polar modes that screen most lie between 40 and 51 meV.", "Electrons, at A: the conductivity mass is 0.27, and α uses ⟨√m⟩² = 0.28, over 2 bands. Summed over the polar modes, α is 0.18, and with a mean phonon of 48 meV the length √(ħ/2mω) is 17.0 Å. The polaron is bound by 8.5 meV, and its mass is 0.28.", "Holes, at Γ: the conductivity mass is 0.65, and α uses ⟨√m⟩² = 0.61, over 2 bands. Summed over the polar modes, α is 0.26, and with a mean phonon of 48 meV the length √(ħ/2mω) is 11.4 Å. The polaron is bound by 12.7 meV, and its mass is 0.68. With the band's anisotropy, the coupling is taken to add to the polaron's mass as α = 0.31 would in a round band. By direction and band, the masses run from about 0.11 to 1.8 or more, so one mass stands for them only roughly.", "With so narrow a calculated gap, ε∞ and a light band's mass can be far off, and the polarons' values with them.", "The remaining notes are on the crystal's structure and ground state.", "The crystal lies 91 meV per atom above another structure of this formula, a measured one (COD 9008846) in space group F-43m."]}, "run_times": {"this_property": ["r²SCAN DFPT Γ-point phonons, permittivity and Born charges with their ground state (8 atoms, 80 k-points, 360-point k-mesh for the density and further k-points of its own for the field's response): 25 s on 16 vCPUs (AMD EPYC).", "r²SCAN single point with band energies, 2 runs (8 atoms, 48 k-points, bands at 49 k-points): 12 s each on 4 vCPUs (Intel Xeon).", "Together these used 8.3 vCPU-minutes."]}}